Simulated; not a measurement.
{"formula": "Y2In3Ga3", "space_group": "Pmmm", "property": "electric field gradients and quadrupole couplings", "method": {"name": "r²SCAN", "program": "dft", "known_error": "In our tests on 74 crystals, 83 quadrupole couplings of various elements lay typically 10% from the measured ones, and within 25% four times in five, though small ones can be far off."}, "notes": ["The gradients are for atoms at rest. Vzz is the tensor's principal value of largest size. A coupling is the size of eQVzz/h, for the isotope's tabulated quadrupole moment Q (Stone, IAEA, INDC(NDS)-0833, 2021). A site's number counts its element's sites in the structure's order.", "Spin–orbit coupling is left out, which can move the gradients at and beside In. In our tests it moved some heavy elements' by next to nothing, and Bi's in Bi₂Se₃ by over half."], "caution": "Some of these results are doubtful; see the notes after them.", "structure": {"cell": {"a": 4.332, "b": 4.451, "c": 9.083}, "sites": [["Y", "2q", 0, 0, 0.259], ["In", "1b", 0.5, 0, 0], ["In", "1e", 0, 0.5, 0], ["In", "1g", 0, 0.5, 0.5], ["Ga", "1d", 0.5, 0, 0.5], ["Ga", "2t", 0.5, 0.5, 0.2587]], "relaxed_in": "r²SCAN", "starting_structure": "a calculated one from the Alexandria database"}, "values": {"sites": {"Y": {"Vzz_1e21_V_per_m2": -1.28, "asymmetry": 0.8}, "In1": {"Vzz_1e21_V_per_m2": 10.4, "asymmetry": 0.19, "isotope": "115In", "quadrupole_coupling_size_MHz": 195, "highest_NQR_line_MHz": 32.4}, "In2": {"Vzz_1e21_V_per_m2": 10.0, "asymmetry": 0.24, "isotope": "115In", "quadrupole_coupling_size_MHz": 188, "highest_NQR_line_MHz": 31.1}, "In3": {"Vzz_1e21_V_per_m2": 11.6, "asymmetry": 0.09, "isotope": "115In", "quadrupole_coupling_size_MHz": 217, "highest_NQR_line_MHz": 36.2}, "Ga1": {"Vzz_1e21_V_per_m2": 7.58, "asymmetry": 0.28, "Vzz_axis": "along b", "isotope": "69Ga", "quadrupole_coupling_size_MHz": 31.3, "highest_NQR_line_MHz": 15.9}, "Ga2": {"Vzz_1e21_V_per_m2": 7.79, "asymmetry": 0.12, "Vzz_axis": "along c", "isotope": "69Ga", "quadrupole_coupling_size_MHz": 32.2, "highest_NQR_line_MHz": 16.1}}}, "ground_state": {"method": "r²SCAN", "program": "dft", "energy_above_hull_meV_per_atom": 60, "magnetic_order": "none"}, "notes_on_the_results": {"notes": ["By Löwdin's projections, Ga1's p orbital along the axis of Vzz holds 0.56 electrons, and the two across it 0.74 each on average; Ga2's p orbital along the axis of Vzz holds 0.55 electrons, and the two across it 0.74 each on average. These counts move charge from anions to cations, so they compare only between sites with like neighbours, and to about 0.03 electron. In our tests an imbalance of under 0.2 electron followed the gradient poorly.", "At Y, In1, In2 and In3, a coarser mesh of k-points may change the gradient by up to a quarter, or by 0.04 × 10²¹ V/m² where it is small.", "Where the asymmetry is near 1, Vzz's sign and axis say little."]}, "run_times": {"this_property": ["r²SCAN single point with electric field gradients, 2 runs (8 atoms): 12 s (1,000 k-points) and 20 s (2,310 k-points) on 16 vCPUs (AMD EPYC).", "r²SCAN single point (8 atoms, 504 k-points): 33 s on 4 vCPUs (AMD EPYC).", "Together these used 11 vCPU-minutes."]}}